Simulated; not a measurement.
{"formula": "CaNbSbO6", "space_group": "P-31c", "property": "effective masses", "method": {"name": "r²SCAN without spin–orbit coupling or phonons, as the bare bands' conductivity masses, averaged over each edge's carriers at 300 K", "program": "The DFT code and BoltzTraP2 26.3.1", "known_error": "We have no test on bands as narrow as its holes', whose masses depend strongly on the functional, and whose real carriers often hop as small polarons, while in our tests the electrons' masses of 12 semiconductors were 8% off HSE06's."}, "notes": ["A carrier's mass is the harmonic mean over directions.", "The distance to the next band is the least at one k-point, among the states within 0.1 eV of the edge.", "Coordinates of k are in the reciprocal axes of the conventional cell.", "The remaining notes are on the crystal's structure and ground state.", "In a wide-gap oxide of Ti, V, Nb, Ta, Mo or W, the gap in r²SCAN is typically 0 to 15% below the measured edge of absorption, by our tests."], "values": {"electron_mass_mₑ": 1.0, "electron_masses_by_direction_mₑ": {"in the ab plane": 0.7, "along c": 7.1}, "electron_density_of_states_mass_mₑ": 1.4, "effective_density_of_conduction_states_at_300_K_per_cm3": 4.2e+19, "conduction_bottom_at": "Γ", "distance_to_the_next_conduction_band_eV": 0.0, "hole_mass_mₑ": 7.0, "hole_masses_by_direction_mₑ": {"in the ab plane": 8.2, "along c": 5.4}, "hole_density_of_states_mass_mₑ": 16, "effective_density_of_valence_states_at_300_K_per_cm3": 1.6e+21, "valence_top_at": "near k = (0.51, −0.25, 0.44)", "distance_to_the_next_valence_band_eV": 0.0}, "structure": {"cell": {"a": 5.291, "c": 9.946}, "sites": [["Ca", "2b", 0, 0, 0], ["Nb", "2c", "1/3", "2/3", 0.25], ["Sb", "2d", "2/3", "1/3", 0.25], ["O", "12i", 0.0016, 0.3717, 0.6413]], "relaxed_in": "r²SCAN", "starting_structure": "a calculated one from the Alexandria database"}, "ground_state": {"method": "r²SCAN", "program": "dft", "energy_above_hull_meV_per_atom": 68, "magnetic_order": "none"}, "run_times": {"this_property": ["r²SCAN single point with band energies, 2 runs (18 atoms, 48 k-points): 9 s (bands at 1 k-point) and 16 s (bands at 40 k-points) on 4 vCPUs (AMD EPYC).", "r²SCAN single point with band energies, 4 runs (18 atoms, 48 k-points): from 15 s (bands at 107 k-points) to 26 s (bands at 320 k-points) on 16 vCPUs (AMD EPYC), summing to 83 s.", "BoltzTraP2, band interpolation and Boltzmann transport (18 atoms, 8 bands, 349 irreducible k-points): 7 s on 4 vCPUs (AMD EPYC).", "Together these used 24 vCPU-minutes."]}}